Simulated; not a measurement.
{"formula": "WSe2", "space_group": "P6_3/mmc", "property": "the phonon spectrum, its stability, and the vibrational entropy and zero-point energy", "method": {"name": "harmonic phonons, starting from the crystal as relaxed in r²SCAN+rVV10", "program": "dft", "settings": {"functional": "r2SCAN"}, "run_in": "r²SCAN+rVV10", "as_run": ["Harmonic phonons with r²SCAN+rVV10, by frozen waves at 4 distinct wavevectors, interpolated by phonopy from a superlattice that is at least 6 Å across. The LO–TO splitting is from Born charges and ε∞ found by perturbation theory with r²SCAN."], "by_quantity": ["standard entropy: r²SCAN+rVV10, harmonic, at 298 K", "heat capacity: r²SCAN+rVV10, harmonic, at constant volume, at 298 K", "highest phonon at Γ without LO–TO splitting: r²SCAN+rVV10, harmonic"], "in_general": "Force constants come from frozen waves, after relaxing the crystal again if the functional is another, and the LO–TO splitting from Born charges. Anharmonicity is left out, so a structure that heat keeps stable can have imaginary modes. Soft modes depend strongly on the cell, and therefore on the functional. Nine in ten simple crystals' entropies lie within 6% of measured ones (76 tests; CRC Handbook; Robie and Hemingway, 1995). The DFT code gives the forces and Born charges. Our own scripts find the force constants and frequencies at the calculated wavevectors. phonopy interpolates between them, and the scripts sum over its modes."}, "notes": ["Harmonic phonons with r²SCAN+rVV10, by frozen waves at 4 distinct wavevectors, interpolated by phonopy from a superlattice that is at least 6 Å across. The LO–TO splitting is from Born charges and ε∞ found by perturbation theory with r²SCAN.", "Dispersion: every mode's frequency in cm⁻¹ along three lines from Γ, in the reciprocal axes of the conventional cell, up to the wave that doubles the primitive cell. A point with * is interpolated. At ζ = 0 the modes have the field of a long wave along that line. On a superlattice under 10 Å across, a low mode with * can be off by half or more, as one was in HfVGe."], "structure": {"cell": {"a": 3.3, "c": 13.149}, "sites": [["W", "2c", "1/3", "2/3", 0.25], ["Se", "4f", "1/3", "2/3", 0.6233]], "relaxed_in": "r²SCAN+rVV10", "starting_structure": "a measured one from the Crystallography Open Database"}, "values": {"has_no_imaginary_phonon_by_r²SCAN+rVV10": true, "lowest_optical_phonon_at_Γ_(negative_if_imaginary)_by_r²SCAN+rVV10_in_cm⁻¹": 22, "highest_phonon_at_Γ_without_the_LO_shift_by_r²SCAN+rVV10_in_cm⁻¹": 310, "lowest_phonon_among_the_waves_that_double_the_cell_(negative_if_imaginary)_by_r²SCAN+rVV10_in_cm⁻¹": 15, "most_imaginary_phonon_(negative_or_0_if_there_is_none)_by_r²SCAN+rVV10_in_cm⁻¹": 0, "top_of_the_phonon_spectrum_by_r²SCAN+rVV10_in_cm⁻¹": 310, "mean_phonon_frequency_by_r²SCAN+rVV10_in_cm⁻¹": 190, "ratio_of_the_lowest_phonon_gap's_upper_edge_to_its_lower_(1_if_there_is_no_gap)_by_r²SCAN+rVV10": 1.26, "zero-point_energy_by_r²SCAN+rVV10_in_meV_per_atom": 35.3, "vibrational_entropy_at_298_K_by_r²SCAN+rVV10_in_J/(K·mol_of_atoms)": 30.5, "harmonic_heat_capacity_at_298_K_by_r²SCAN+rVV10_in_J/(K·mol_of_atoms)": 23.1}, "notes_on_the_results": {"notes": ["Stability: no mode is imaginary at the wavevectors that were calculated, and the interpolation finds none between them, though it can miss a weak instability to a uniform strain.", "At Γ the optical modes are at 22 (×2), 37, 174 (×2), 176 (×2), 248 (×2), 248 (×2), 251, 255, 308 and 310 cm⁻¹. That is without the field of a longitudinal wave, which raises no mode above the highest. No mode elsewhere is higher.", "On the zone's boundary, where a wave doubles the cell, the lowest mode at each point is 15 cm⁻¹ at A, 99 cm⁻¹ at M and 100 cm⁻¹ at L. The softest has 54% of its kinetic energy on W and 46% on Se, and moves the atoms mostly perpendicular to c.", "Branches, with each element's share of their kinetic energy: 6 from 0 to 139 cm⁻¹ (59% W, 41% Se); 12 from 174 to 310 cm⁻¹ (79% Se, 21% W). The gap between them is 35 cm⁻¹ wide, and the frequency of its upper edge is 1.26 times that of its lower edge.", "The mean frequency is 190 cm⁻¹. By element it is 166 for W and 202 for Se. At 298 K the root-mean-square displacement along one axis, averaged over all directions, is 0.065 Å for W and 0.072 Å for Se. The displacements are rough, since they rest on long waves that slide layers, chains or molecules past one another.", "The zero-point energy is 35.3 meV per atom, and the vibrational free energy, with it, is −11 meV per atom at 298 K, −135 at 600 K and −359 at 1000 K. At 298 K the entropy is 30.5 and the heat capacity at constant volume 23.1 J/(K·mol of atoms), which is 93% of 3R. These leave out anharmonicity and thermal expansion.", "Along (ζ, 0, 0), ζ = 0: 0 (×3), 22 (×2), 37, 174 (×2), 176 (×2), 248 (×3), 249, 251, 255, 308, 310; ζ = 1/8*: 36, 39, 42, 49, 56, 59, 177, 179, 184, 185, 237, 238, 247, 247, 260, 264, 301, 303; ζ = 1/4*: 68, 72, 77, 78, 100, 101, 184, 186, 202, 204, 227, 229, 245, 245, 266, 269, 283, 285; ζ = 3/8*: 90, 93, 107, 112, 123, 126, 190, 192, 212, 217, 227, 229, 242, 243, 265, 266, 267, 269; ζ = 1/2: 99, 101, 122, 128, 129, 132, 193, 195, 211, 217, 232, 232, 241, 242, 259, 260, 265, 266.", "Along (ζ, ζ, 0), ζ = 0: as above; ζ = 1/6*: 84, 85, 86, 88, 106, 108, 189, 191, 204, 208, 224, 226, 244, 245, 267, 270, 277, 278; ζ = 1/4*: 116, 119, 121, 121, 123, 125, 202, 204, 208, 213, 219, 221, 243, 244, 258, 259, 267, 269; ζ = 1/3*: 126 (×2), 129 (×2), 138, 139, 206 (×2), 210, 212, 214 (×2), 245, 246, 253 (×2), 267 (×2); ζ = 1/2: 99, 101, 122, 128, 129, 132, 193, 195, 211, 217, 232, 232, 241, 242, 259, 260, 265, 266.", "Along (0, 0, ζ), ζ = 0: 0 (×3), 22 (×2), 37, 174 (×2), 176 (×2), 248 (×4), 251, 255, 309, 310; ζ = 1/8*: 4 (×2), 7, 21 (×2), 37, 175 (×2), 176 (×2), 248 (×4), 251, 254, 309, 310; ζ = 1/4*: 8 (×2), 14, 20 (×2), 34, 175 (×2), 176 (×2), 248 (×4), 251, 254, 309, 310; ζ = 3/8*: 12 (×2), 18 (×2), 21, 31, 175 (×2), 176 (×2), 248 (×4), 252, 253, 309, 310; ζ = 1/2: 15 (×4), 26 (×2), 175 (×4), 248 (×4), 253 (×2), 309 (×2)."]}, "run_times": {"this_calculation": ["r²SCAN+rVV10 single point (6 atoms, 400 k-points): 8 s on 4 vCPUs (AMD EPYC).", "r²SCAN+rVV10 single point, 12 runs: from 19 s (6 atoms, 400 k-points) to 1.9 min (12 atoms, 200 k-points) on 16 vCPUs, summing to 8.4 min.", "r²SCAN DFPT permittivity and Born charges with their ground state (6 atoms, 128 k-points, 128-point k-mesh for the density and further k-points of its own for the field's response): 41 s on 4 vCPUs (Intel Xeon).", "phonopy, phonon spectrum and thermal properties from given force constants (6 atoms): 2 s on 4 vCPUs (Intel Xeon).", "phonopy, phonon dispersion from given force constants (6 atoms): 2 s on 4 vCPUs (Intel Xeon).", "Together these used 2.3 vCPU-hours."]}}